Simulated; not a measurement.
{"formula": "Gd3BiO4Br4", "space_group": "Amm2", "property": "refractive index and optical absorption", "method": {"name": "r²SCAN+rVV10 by independent particles, moved to HSE06's gap, without excitons, local fields, phonons or spin–orbit coupling", "program": "dft", "known_error": "We have no test on magnets, and in our tests on 54 other crystals with direct gaps over 1.2 eV, it missed the refractive index measured below the gap by 3% on average."}, "notes": ["In a magnet one shift for all transitions is crude, and those within an ion's own shell, which colour many such crystals, are missing. Local fields would lower the index and the absorption most for light polarised perpendicular to its layers. In our tests on four layered semiconductors, that index less the one within the layers was 0.2 to 0.6 too high, so a large birefringence may be half the real one, and a small one many times too small or of the wrong sign. If p, d or f levels of Bi form a band edge, spin–orbit coupling mixes them, which can brighten a weak or forbidden transition, though not one that parity forbids, and can shrink the spread between polarisations. r²SCAN+rVV10 misplaces the f levels of Gd, so the transitions from or to them are unreliable.", "Spin–orbit coupling, which is left out, narrows the band gap by an estimated 0.51 eV, and may move the onsets by as much.", "The onsets share the error of HSE06's gap. In our tests on 56 compounds of Tl, Pb or Bi, HSE06 without spin–orbit coupling missed the measured gap by 0.5 eV on average, and was usually too wide.", "The remaining notes are on the crystal's structure and ground state.", "Without spin–orbit coupling, a wide gap in r²SCAN+rVV10 of an oxide of Bi is typically within about 10% of the measured edge of absorption.", "With spin–orbit coupling a gap in r²SCAN+rVV10 is usually too narrow, so it needn't be nearer the real one than the gap without.", "r²SCAN+rVV10 can choose the wrong magnetic order, or give one to a crystal that really has none."], "caution": "The crystal's structure or ground state is in some doubt; see the notes after the results.", "structure": {"cell": {"a": 3.884, "b": 7.8, "c": 16.206}, "sites": [["Gd", "2a", 0, 0, 0], ["Gd", "4e", 0.5, 0.248, 0.1463], ["Bi", "2a", 0, 0, 0.5003], ["O", "2b", 0.5, 0, 0.0752], ["O", "2b", 0.5, 0, 0.5728], ["O", "4d", 0, 0.2465, 0.5734], ["Br", "2a", 0, 0, 0.2436], ["Br", "2a", 0, 0, 0.7402], ["Br", "4e", 0.5, 0.2321, 0.9011]], "relaxed_in": "r²SCAN+rVV10", "starting_structure": "a calculated one, made by putting other elements into a structure from the Materials Project or the Crystallography Open Database and relaxing it with the learned potential PET-OMat"}, "values": {"refractive_index_at_long_wavelengths": 2.11, "electronic_permittivity": 4.44, "refractive_index_at_589_nm": 2.16, "refractive_index_at_589_nm_by_polarisation": {"along a": 2.19, "along b": 2.2, "along c": 2.09}, "birefringence_at_long_wavelengths": 0.101, "birefringence_at_589_nm": 0.109, "abbe_number": 30, "onset_of_direct_absorption_at_1_per_μm_eV": 4.97, "onset_above_band_gap_eV": 0.1, "onset_of_direct_absorption_at_10_per_μm_eV": 5.39, "direct_absorption_at_589_nm_per_μm": 0, "efficiency_of_an_ideal_solar_cell_0.5_μm_thick_by_direct_absorption_percent": 0.0}, "ground_state": {"method": "r²SCAN+rVV10", "program": "dft", "energy_above_hull_meV_per_atom": 0, "magnetic_order": "antiferromagnetic", "kind_of_order_is_decided_in_this_method": false}, "notes_on_the_results": {"notes": ["Every transition is moved up by 0.93 eV, which makes the least direct gap 4.87 eV, as in HSE06. That is also its band gap.", "The transition across r²SCAN+rVV10's least direct gap is weak: its Kane energy 2|p|²/m is 0.10 eV, as a mean over polarisations (0.00 along a, 0.29 along b and 0.00 along c). The first transition at that point whose mean Kane energy is 1 eV or more lies 0.68 eV higher.", "Some polarisation reaches 1 per μm at 4.88 eV, and at 5.08 eV all of them do, a spread of 0.20 eV. By axis, it is first reached at 5.08 eV along a, 4.88 eV along b and 5.02 eV along c.", "Up to 12 eV, the mean ε₂, smoothed by 0.1 eV, has a peak of 7.3 at 6.8 eV.", "The remaining notes are on the crystal's structure and ground state.", "The crystal's relaxation moved far from the starting structure.", "The magnetic order is undecided, since the lowest states are too close to rank with confidence.", "The gap depends on the order: in r²SCAN+rVV10 and on the same k-points, another state, with a net moment of 7.0 μB per formula unit, has a gap that is 0.08 eV narrower."]}, "run_times": {"this_property": ["HSE06 single point with band energies (24 atoms, 18 k-points, bands at 6 k-points, spin-polarised): 1.9 min on 16 vCPUs (Intel Xeon).", "r²SCAN+rVV10 single point with independent-particle optics (24 atoms, 120 k-points, 30-point k-mesh for the optics, 287 bands, k·p interpolation between the k-points, spin-polarised): 4.9 min on 16 vCPUs (Intel Xeon).", "r²SCAN+rVV10 single point with independent-particle optics (24 atoms, 120 k-points, 1 k-point for the optics, 122 empty bands, spin-polarised): 2.4 min on 16 vCPUs (AMD EPYC).", "Together these used 2.5 vCPU-hours."]}}